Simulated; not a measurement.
{"material": "amorphous SiO₂/largely crystalline HfO₂ with an oxide layer of 75% Na and 25% Sn", "family": "dipole layers between amorphous silica and largely crystalline hafnia", "design": {"dopant": "Sn", "codopant": "Na", "share": 75}, "added_cations_1e14_per_cm2": {"Na": 5.44, "Sn": 1.81}, "method": "Learned potentials made this structure. NEP89 quenched the two films, and PET-MAD relaxed them, and then, with every mass set to 25 u, melted the middle of the stack at 5000 K, held it at 3200 K for 4.5 ps, cooled it to 1400 K in 9 ps and then to 100 K, and relaxed it. r²SCAN at 500 eV (PAW, Γ point, dipole correction) then relaxed it for up to 12 steps, towards 0.12 eV/Å. Atoms tagged 0 stayed where the potentials put them, and those tagged 2 moved as one body. The undoped stacks' and crystalline oxides' values were calculated beforehand in the DFT code, with the same PAW files. A threshold shift is the vacuum step of a blank, which is the same stack with a layer of HfO₂, less this stack's.", "check_against_measurements": "This method missed its check: for six elements, differences between mean shifts were 0.32 V off, where 0.25 was allowed and predicting no change gives 0.44. That supports a large change's direction, and not its size. The other quantities are unchecked. No measured shift was compared for Na. No measured shift was compared for Sn.", "limits": "There is no silicon channel, gate metal or fixed charge, and the layer was put at the interface by hand. The potentials have no explicit long-range electrostatics. PET-MAD's energies favour large dipoles more than r²SCAN's do, so it probably exaggerates differences between layers. The slab's free faces can set its gap. The melt's height is fixed by an assumed volume for each oxide, which the added thickness mostly repeats.", "note": "This is one small glass. Its step scatters from glass to glass by 0.6 to 1.2 V, depending on the layer, so only the mean of many is a prediction. A state's shares are as the DFT code divides it among the atoms, and another division would give other shares.", "zero_of_the_shifts": "The blank only adds HfO₂ to HfO₂, which should shift nothing, yet its vacuum step lies 0.26 ± 0.05 V from that of the stack with no layer, for an unknown cause. So the zero of these shifts is unsure by about that much, and those from the blank were mostly more negative than the measured ones.", "threshold_shift_of_all_cells_V": {"mean": -1.238, "standard_error": 0.077, "cells": 121, "mean_from_the_stack_with_no_layer": -0.966}, "r2SCAN": {"vacuum_step_hafnia_less_silica_eV": -0.06, "slab_gap_eV": 2.85, "highest_filled_state_shares": {"Si": 0.04, "O": 0.95, "Hf": 0.0, "Na": 0.01, "Sn": 0.0}, "lowest_empty_state_shares": {"Si": 0.08, "O": 0.6, "Hf": 0.01, "Na": 0.04, "Sn": 0.26}, "threshold_shift_V": -1.483, "largest_force_left_eV_per_angstrom": 0.212, "dopants": {"Na": {"effective_coordination_number": 4.23, "oxygen_bond_angstrom": 2.354, "share_of_its_oxygens_on_Si": 0.52, "share_of_its_oxygens_on_Hf": 0.64}, "Sn": {"effective_coordination_number": 3.95, "oxygen_bond_angstrom": 1.97, "share_of_its_oxygens_on_Si": 0.5, "share_of_its_oxygens_on_Hf": 0.5}}, "Si_O_Si_bridges": 42, "oxygens_on_one_Si": 12, "O_O_bonds": 0}, "structure_from_the_learned_potentials": {"cell_angstrom": [10.5, 10.5, 28.0], "elements": "Si O Si Si Si O O O O Si O O Si O O O O O Si O O Si O O Si Si O Si O Si O O O O Si O O Si O Si O O O Si Si O Si Si Si O Si O O O Si O O O O O O O O Si O O O O O Si O O Hf O Hf O O O O O O Hf O O O Hf Hf O Hf O O Hf Hf Hf O O Hf O Hf O O Hf Hf Hf O Hf O O O Hf O O Hf Hf Hf O O O O O O Hf O O Hf O O O O O O O O O O Hf O O Hf Hf O O O O Na O Na O Na O Na O Sn O Sn O Na O Na", "tags": "000010011100010000011100110110011101101110000110110000111001101111001000221212122212212122222111211121122122221122122121122111222221111112111111111111111111111", "positions_angstrom": [[8.664, 9.329, 6.034], [10.185, 8.838, 5.974], [7.684, 6.596, 5.888], [7.259, 2.282, 8.313], [9.383, 0.9, 12.736], [2.057, 10.131, 5.956], [5.978, 1.662, 7.52], [3.525, 8.739, 12.372], [5.057, 10.186, 13.947], [2.755, 2.343, 8.934], [9.453, 3.037, 5.041], [3.985, 9.291, 7.431], [4.941, 5.082, 6.061], [10.022, 10.117, 9.378], [10.035, 4.465, 7.29], [1.264, 8.725, 8.019], [8.048, 9.364, 7.554], [1.68, 3.224, 8.087], [7.469, 8.053, 8.354], [2.651, 4.894, 15.442], [3.516, 7.579, 9.685], [1.864, 1.794, 12.008], [6.226, 5.941, 5.544], [8.746, 0.332, 5.424], [5.268, 4.36, 8.998], [3.463, 9.919, 13.566], [8.416, 2.32, 7.198], [8.521, 10.287, 9.979], [4.072, 3.283, 9.2], [5.539, 1.998, 5.974], [4.389, 0.881, 5.704], [10.288, 5.678, 11.979], [1.832, 9.438, 10.487], [7.746, 1.131, 9.412], [3.386, 0.126, 6.745], [2.255, 1.965, 10.415], [0.491, 5.029, 9.699], [2.026, 5.938, 5.908], [8.644, 10.392, 11.588], [5.985, 10.435, 15.325], [6.758, 3.672, 8.937], [6.88, 1.986, 5.051], [7.811, 8.13, 5.286], [4.512, 8.522, 8.732], [0.859, 4.606, 8.204], [2.298, 3.201, 12.736], [9.398, 5.219, 13.257], [1.22, 8.806, 6.398], [10.006, 6.102, 10.451], [5.319, 5.228, 10.365], [9.922, 4.499, 5.661], [8.8, 5.603, 5.265], [1.813, 5.718, 7.509], [5.887, 7.891, 8.213], [3.316, 8.862, 10.779], [0.03, 7.583, 10.075], [8.258, 2.069, 12.824], [4.932, 5.23, 7.664], [3.539, 5.602, 5.442], [0.283, 1.498, 12.034], [2.811, 0.656, 12.71], [0.9, 5.006, 5.144], [4.582, 9.633, 10.015], [0.647, 8.961, 9.481], [7.737, 8.788, 9.822], [9.759, 0.196, 14.087], [4.967, 3.49, 5.75], [1.839, 7.519, 5.655], [2.728, 9.577, 14.938], [8.409, 1.913, 5.627], [7.998, 6.759, 7.502], [3.024, 1.074, 7.988], [6.122, 5.277, 21.434], [7.234, 3.527, 21.143], [4.942, 0.105, 18.848], [9.955, 0.025, 20.946], [0.197, 3.776, 16.891], [7.564, 1.778, 22.957], [9.277, 6.446, 14.281], [4.755, 1.774, 22.909], [9.954, 3.52, 20.941], [3.458, 0.024, 22.532], [2.652, 6.7, 18.091], [1.986, 0.024, 21.14], [7.235, 0.029, 21.144], [2.809, 0.218, 16.706], [0.87, 1.774, 21.422], [5.588, 5.2, 19.307], [0.872, 8.774, 21.425], [2.313, 8.775, 22.955], [2.313, 1.777, 22.948], [8.71, 3.524, 22.53], [0.872, 5.273, 21.423], [9.976, 3.301, 18.757], [0.75, 1.779, 19.362], [9.074, 9.059, 17.79], [6.123, 8.778, 21.432], [5.098, 0.068, 16.694], [10.014, 7.129, 18.793], [0.059, 6.474, 16.906], [4.706, 0.027, 20.949], [4.248, 7.403, 18.815], [1.775, 5.174, 17.226], [8.709, 0.027, 22.532], [7.566, 5.275, 22.959], [4.432, 3.303, 18.82], [10.007, 1.775, 22.902], [4.756, 5.276, 22.908], [1.984, 7.024, 21.141], [6.119, 1.778, 21.432], [6.979, 9.206, 15.624], [5.382, 3.723, 17.152], [3.458, 7.023, 22.533], [3.456, 3.524, 22.532], [10.247, 0.077, 18.673], [9.953, 7.023, 20.942], [4.756, 8.774, 22.905], [3.502, 9.243, 18.332], [2.313, 5.274, 22.954], [8.982, 1.579, 18.259], [7.509, 4.099, 15.574], [8.712, 7.025, 22.533], [7.566, 8.781, 22.959], [2.688, 3.975, 18.434], [6.634, 5.233, 17.545], [3.525, 1.421, 18.296], [4.705, 7.025, 20.948], [10.008, 5.272, 22.898], [4.705, 3.525, 20.95], [1.985, 3.526, 21.137], [10.008, 8.77, 22.901], [7.728, 6.549, 16.322], [0.604, 8.752, 19.367], [6.06, 8.866, 19.168], [5.943, 1.8, 19.308], [7.292, 8.206, 17.466], [0.409, 5.274, 19.254], [7.234, 7.028, 21.149], [7.01, 3.025, 14.028], [9.278, 5.119, 15.978], [0.895, 0.094, 17.035], [8.066, 6.838, 18.751], [8.43, 5.995, 10.099], [5.486, 7.02, 17.342], [0.189, 1.881, 15.413], [7.845, 4.774, 12.709], [7.178, 7.367, 14.334], [2.753, 1.812, 15.511], [7.178, 2.188, 17.21], [6.286, 7.424, 12.323], [10.349, 8.973, 15.39], [6.704, 1.36, 15.094], [6.895, 5.939, 11.366], [8.385, 4.327, 17.966], [3.337, 3.358, 14.491], [9.907, 4.049, 14.237], [6.34, 9.567, 11.933], [5.104, 3.47, 13.636], [2.974, 4.824, 11.23]]}, "structure_after_r2SCAN": {"cell_angstrom": [10.5, 10.5, 28.0], "elements": "Si O Si Si Si O O O O Si O O Si O O O O O Si O O Si O O Si Si O Si O Si O O O O Si O O Si O Si O O O Si Si O Si Si Si O Si O O O Si O O O O O O O O Si O O O O O Si O O Hf O Hf O O O O O O Hf O O O Hf Hf O Hf O O Hf Hf Hf O O Hf O Hf O O Hf Hf Hf O Hf O O O Hf O O Hf Hf Hf O O O O O O Hf O O Hf O O O O O O O O O O Hf O O Hf Hf O O O O Na O Na O Na O Na O Sn O Sn O Na O Na", "tags": "000010011100010000011100110110011101101110000110110000111001101111001000221212122212212122222111211121122122221122122121122111222221111112111111111111111111111", "positions_angstrom": [[8.664, 9.329, 6.034], [10.185, 8.838, 5.974], [7.684, 6.596, 5.888], [7.259, 2.282, 8.313], [9.157, 1.146, 12.59], [2.057, 10.131, 5.956], [5.978, 1.662, 7.52], [3.417, 8.773, 12.363], [4.78, 10.405, 13.854], [2.737, 2.34, 8.956], [9.453, 3.037, 5.041], [3.985, 9.291, 7.431], [4.941, 5.082, 6.061], [10.01, 10.116, 9.356], [10.035, 4.465, 7.29], [1.264, 8.725, 8.019], [8.048, 9.364, 7.554], [1.68, 3.224, 8.087], [7.469, 8.053, 8.354], [2.157, 4.975, 15.371], [3.516, 7.587, 9.666], [1.681, 1.916, 12.033], [6.226, 5.941, 5.544], [8.746, 0.332, 5.424], [5.254, 4.336, 8.974], [3.218, 9.981, 13.508], [8.416, 2.32, 7.198], [8.513, 10.289, 9.96], [4.103, 3.223, 9.185], [5.539, 1.998, 5.974], [4.389, 0.881, 5.704], [10.031, 5.641, 11.934], [1.832, 9.46, 10.435], [7.733, 1.126, 9.388], [3.386, 0.126, 6.745], [2.22, 2.057, 10.45], [0.381, 5.042, 9.66], [2.026, 5.938, 5.908], [8.6, 10.428, 11.558], [5.788, 10.619, 15.159], [6.758, 3.683, 8.905], [6.88, 1.986, 5.051], [7.811, 8.13, 5.286], [4.512, 8.522, 8.732], [0.859, 4.606, 8.204], [2.144, 3.215, 12.88], [8.987, 5.292, 13.118], [1.22, 8.806, 6.398], [9.923, 6.125, 10.403], [5.273, 5.237, 10.307], [9.922, 4.499, 5.661], [8.8, 5.603, 5.265], [1.813, 5.718, 7.509], [5.887, 7.891, 8.213], [3.298, 8.862, 10.764], [0.025, 7.593, 10.095], [7.906, 2.188, 12.469], [4.932, 5.23, 7.664], [3.539, 5.602, 5.442], [0.073, 1.727, 11.909], [2.478, 0.629, 12.636], [0.9, 5.006, 5.144], [4.561, 9.652, 10.0], [0.636, 8.961, 9.479], [7.733, 8.8, 9.807], [9.457, 0.61, 14.029], [4.967, 3.49, 5.75], [1.839, 7.519, 5.655], [2.505, 9.571, 14.87], [8.409, 1.913, 5.627], [7.998, 6.759, 7.502], [3.024, 1.074, 7.988], [5.495, 5.479, 21.21], [6.606, 3.729, 20.919], [4.476, 0.294, 18.636], [9.328, 0.227, 20.722], [-0.423, 3.989, 16.73], [6.937, 1.98, 22.733], [8.866, 6.532, 14.115], [4.128, 1.977, 22.685], [9.327, 3.722, 20.718], [2.83, 0.226, 22.308], [2.105, 6.873, 17.924], [1.358, 0.226, 20.916], [6.608, 0.231, 20.92], [2.273, 0.235, 16.558], [0.243, 1.976, 21.199], [4.919, 5.375, 18.967], [0.245, 8.976, 21.201], [1.686, 8.977, 22.731], [1.686, 1.979, 22.725], [8.082, 3.726, 22.306], [0.245, 5.475, 21.2], [9.314, 3.494, 18.575], [0.143, 2.0, 19.133], [8.472, 9.301, 17.601], [5.496, 8.981, 21.208], [5.059, 0.172, 16.632], [9.407, 7.352, 18.596], [-0.526, 6.68, 16.731], [4.079, 0.229, 20.726], [3.736, 7.542, 18.588], [1.184, 5.369, 17.083], [8.082, 0.229, 22.308], [6.939, 5.478, 22.736], [3.806, 3.473, 18.572], [9.38, 1.977, 22.678], [4.129, 5.478, 22.684], [1.357, 7.226, 20.918], [5.492, 1.98, 21.209], [6.776, 9.354, 15.292], [4.572, 3.91, 16.725], [2.831, 7.226, 22.31], [2.828, 3.726, 22.309], [9.672, 0.291, 18.467], [9.325, 7.225, 20.718], [4.129, 8.976, 22.681], [3.036, 9.414, 18.038], [1.686, 5.476, 22.73], [8.367, 1.772, 18.075], [6.884, 4.345, 15.423], [8.085, 7.227, 22.309], [6.939, 8.983, 22.735], [2.043, 4.077, 18.233], [5.982, 5.412, 17.18], [3.04, 1.545, 18.036], [4.077, 7.227, 20.725], [9.38, 5.475, 22.675], [4.077, 3.727, 20.726], [1.358, 3.728, 20.913], [9.381, 8.972, 22.677], [7.167, 6.749, 16.106], [0.023, 8.965, 19.138], [5.475, 8.994, 19.001], [5.365, 2.05, 19.082], [6.698, 8.436, 17.252], [-0.193, 5.485, 19.039], [6.607, 7.23, 20.925], [6.805, 3.202, 13.822], [8.692, 5.315, 15.855], [0.367, 0.284, 16.832], [7.458, 7.082, 18.507], [8.35, 6.148, 9.972], [4.912, 7.229, 17.042], [-0.045, 2.208, 15.252], [7.47, 4.957, 12.477], [6.718, 7.482, 14.098], [2.512, 1.831, 15.374], [6.558, 2.371, 17.044], [6.034, 7.711, 12.02], [9.401, 9.353, 15.326], [6.477, 1.555, 14.9], [6.757, 6.234, 11.144], [7.709, 4.534, 17.793], [3.24, 3.498, 14.716], [9.155, 4.043, 14.121], [6.196, 9.926, 11.883], [4.851, 3.641, 13.521], [3.64, 4.345, 11.657]]}, "run_times": ["melt and quench of 2 cells with the learned potential PET-MAD, 64 runs (159 atoms): 3,221 to 5,228 s each on 4 vCPUs (AMD EPYC, Intel Xeon).", "r²SCAN relaxation, 124 runs (159 atoms): 97 to 925 s each on 16 vCPUs (AMD EPYC, Intel Xeon).", "HSE06 single point, 4 runs (159 atoms): 355 to 766 s each on 16 vCPUs (AMD EPYC, Intel Xeon)."]}